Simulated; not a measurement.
{"material": "amorphous Mo₅₀Ni₅₀", "nominal_atomic_percent": {"Mo": 50.0, "Ni": 50.0}, "how_its_cells_were_made": "The learned potential PET-MAD-S 1.6 cooled 6 melts of about 100 atoms (starting temperature 1800 to 2000 K) at 14 to 44 K/ps, with its pressure corrected to DFT's, to 45% of their starting temperature, and then to 300 K in a few ps. VASP, in r²SCAN at one k-point, without spin, then relaxed each glass's atoms and volume at 0 K. So fast a quench leaves more disorder than a real glass has, and the composition may really crystallise or unmix.", "cell": "Number 1 of 6. One cell's values scatter about the glass's.", "atoms_in_the_cell": {"Mo": 50, "Ni": 50}, "structure": {"method": "A learned potential's quench, relaxed in r²SCAN by VASP.", "cubic_cell_side_angstrom": 10.979, "positions_angstrom": {"Mo": [[5.23, 9.63, 9.4], [1.19, 10.38, 5.5], [3.35, 0.65, 9.79], [10.37, 2.76, 7.64], [1.9, 3.92, 8.26], [10.6, 3.82, 0.69], [1.9, 6.85, 8.7], [0.92, 2.32, 10.11], [3.08, 1.36, 5.47], [8.76, 1.36, 0.37], [6.8, 2.69, 1.59], [3.63, 9.62, 0.9], [0.54, 3.51, 3.32], [1.76, 8.08, 4.49], [9.88, 0.03, 6.73], [6.59, 5.83, 8.2], [0.17, 7.96, 6.86], [9.37, 4.25, 5.08], [1.17, 5.93, 2.08], [2.43, 5.93, 6.42], [5.19, 7.17, 2.12], [6.45, 3.03, 7.9], [6.8, 10.78, 7.59], [7.67, 0.08, 5.09], [5.18, 4.12, 3.38], [1.26, 8.09, 0.26], [9.17, 2.64, 2.78], [5.01, 1.31, 3.46], [3.94, 10.82, 7.44], [9.95, 0.05, 3.33], [2.83, 1.01, 1.5], [1.05, 9.85, 8.26], [3.14, 8.45, 6.82], [5.83, 1.57, 9.8], [7.72, 6.74, 1.76], [1.71, 5.16, 10.6], [1.05, 9.82, 2.34], [5.84, 8.44, 6.69], [10.06, 10.1, 0.35], [0.13, 6.15, 4.61], [10.18, 7.98, 2.32], [8.05, 9.48, 2.0], [9.21, 9.53, 8.71], [6.55, 4.33, 5.76], [4.48, 4.92, 10.05], [5.56, 0.35, 0.92], [5.16, 10.28, 5.16], [2.95, 5.5, 4.01], [1.35, 3.55, 5.71], [9.86, 8.96, 4.68]], "Ni": [[8.38, 1.27, 8.78], [4.44, 2.9, 1.28], [2.0, 3.36, 1.35], [1.38, 10.64, 10.83], [3.22, 10.23, 3.57], [8.61, 4.54, 7.51], [8.32, 4.48, 0.88], [9.07, 6.89, 7.85], [3.01, 2.95, 3.49], [10.22, 6.32, 0.43], [5.94, 4.96, 1.16], [3.64, 7.14, 10.92], [0.26, 1.36, 1.44], [4.01, 3.67, 5.64], [6.19, 8.77, 0.57], [10.91, 5.32, 6.98], [8.39, 5.84, 9.88], [1.49, 1.29, 7.47], [10.42, 1.9, 5.09], [2.86, 7.72, 2.34], [4.53, 7.18, 8.63], [3.59, 5.24, 1.54], [8.22, 2.21, 6.4], [7.51, 6.6, 6.09], [2.9, 9.02, 9.5], [9.07, 3.33, 9.74], [1.4, 1.11, 3.63], [8.56, 8.1, 10.82], [7.44, 0.65, 2.74], [7.12, 8.57, 4.37], [8.67, 6.73, 4.11], [4.36, 8.0, 4.36], [6.19, 6.36, 4.08], [7.57, 4.64, 3.22], [6.79, 4.01, 10.12], [10.59, 5.11, 9.24], [8.31, 8.85, 6.57], [3.3, 2.94, 10.29], [10.63, 0.62, 9.19], [5.58, 1.71, 6.01], [5.56, 9.68, 2.8], [7.15, 2.49, 4.25], [10.59, 7.67, 9.5], [7.53, 10.42, 10.32], [4.87, 6.28, 6.02], [9.77, 5.27, 2.62], [4.39, 4.73, 7.71], [7.13, 8.18, 8.87], [3.91, 2.37, 7.88], [6.18, 6.69, 10.53]]}}, "density": {"method": "The volume that VASP's r²SCAN gave after the learned potential's quench.", "known_error": "Against 31 measured amorphous metals it was 3% high on average, and its root-mean-square error in a change was 9%.", "g_per_cm3": 9.7}, "resistivity": {"method": "Calculated by the Kubo–Greenwood formula, in r²SCAN without spin, by our plane-wave PAW DFT code, at 500 eV on a shifted 3×3×3 mesh. The formula's delta function is broadened to a half-width of 0.1 eV at 1/e of its height. The conductivity is averaged over the axes. The structure is VASP's relaxed one, with no thermal motion, so the temperature enters only by the Fermi function. Spin–orbit coupling, localisation beyond the cell, and a real sample's impurities, voids and surfaces are left out.", "known_error": "It narrowly missed our bar on 93 measured amorphous metals with under 40% of Mn, Fe and Co. It was about 10% low on average, and the root-mean-square error of the logarithm was 26% (32% among films), against 53% for one constant. By a split made afterwards, the 71 that are based on transition metals give 21% against 28%, with 83% of clearly different pairs in the right order, where our bar is 85%. All ten that measure over 300 µΩ cm came out at 0.4 to 0.7 of that. Only one of the 93 held nitrogen, and none was a boride or phosphide of an early transition metal.", "at_300_k_microohm_cm": 120.0, "at_other_broadenings_microohm_cm": {"0.05 eV": 125.0, "0.2 eV": 118.0, "0.4 eV": 114.0}, "notes_on_the_results": {"cautions": ["Among the checked alloys that were calculated at 100 to 200 µΩ cm, one constant did as well as this method (22%), so a small difference from another such alloy may not be real."]}}, "density_of_states": {"method": "Our sums over the same levels, in r²SCAN without spin, by our plane-wave PAW DFT code, each broadened by exp(−x²/s²) with s = 0.15 eV, and counting both spins.", "known_error": "It wasn't checked against measurements. A measured Sommerfeld coefficient is larger than the bare one, by the electrons' coupling to vibrations and spins.", "at_the_fermi_level_per_ev_and_atom": 0.92}, "run_times": ["r²SCAN ground state and Kubo–Greenwood sums in our DFT code (100 atoms): 249 s on 16 vCPUs (AMD EPYC)."]}